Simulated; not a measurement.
{"formula": "CoSb3", "space_group": "Im-3", "property": "the electronic and static permittivities, Born charges and optical vibrations at Γ", "method": {"name": "the dielectric response, starting from the crystal as relaxed in revPBE", "program": "our DFT code", "as_run": ["Our DFT code calculated the response to a field and the vibrations at Γ by perturbation theory in revPBE, for the relaxed crystal. The k-mesh may be coarse for the vibrations. It wasn't refined further, since a small error in their forces would change the static permittivity by under 4%."], "in_general": "Perturbation theory gives the electronic permittivity and, except in most magnets, the Born charges. Where it can't take the ground state's functional, another stands in. Harmonic vibrations give the ions' part. Against measurements, r²SCAN's electronic permittivity was typically 5% off (HSE06's 2%), at worst 31% high or 66% low, and the top frequency 3%. Across 120 crystals, r²SCAN's static permittivity was typically 4% off below 20, and 21% above. Our DFT code gives the electrons' response and force constants. A repeat uses VASP. Our own scripts take slopes where runs give only forces or Berry phases, impose symmetry and sum rules, find the modes, and apply Gonze and Lee's formulas.", "caveats": ["In our tests r²SCAN's ε∞ was 7% above measurement in GaAs, but 29% in Cu₂O, whose band edge has d states."]}, "notes": ["Our DFT code calculated the response to a field and the vibrations at Γ by perturbation theory in revPBE, for the relaxed crystal. The k-mesh may be coarse for the vibrations. It wasn't refined further, since a small error in their forces would change the static permittivity by under 4%."], "caution": "Some of these results are doubtful; see the notes after them.", "structure": {"cell": {"a": 9.167}, "sites": [["Co", "8c", 0.25, 0.25, 0.25], ["Sb", "24g", 0, 0.1591, 0.3339]], "relaxed_in": "revPBE", "starting_structure": "a measured one from the Crystallography Open Database"}, "values": {"electronic_permittivity": null, "static_permittivity": null, "refractive_index": null, "birefringence": null, "lowest_optical_vibration_at_Γ_in_cm⁻¹": null, "highest_vibration_at_Γ_without_the_longitudinal_shift_in_cm⁻¹": null, "highest_vibration_at_Γ_with_the_longitudinal_shift_in_cm⁻¹": null}, "notes_on_the_results": {"notes": ["This tool's values are printed only as calculated, and are too unsure to count as results. In revPBE the least direct gap is only 0.12 eV, which is under the limit that we set for relying on the response to a field. The response to a field didn't converge with the k-points. Our DFT code puts the error of ε∞ at 41.", "Electronic permittivity ε∞, with the ions held: 35.34. Well below the gap and above the vibrations, the mean gives a refractive index of 5.945. In revPBE, whose gaps are usually too narrow, the least direct gap is only 0.12 eV, so the index and the figures that follow from it may be too large. In our tests r²SCAN's ε∞ was 7% above measurement in GaAs, but 29% in Cu₂O, whose band edge has d states.", "Born charges in e, as means over directions: Co −6.34 (principal values −6.81, −6.81 and −5.39), Sb +2.11 (principal values +1.56, +1.85 and +2.93).", "Static permittivity, with the ions free and the cell held: 45.2. Of the 9.82 that the ions add to the mean, 4.14 comes from the vibration at 227 cm⁻¹ (kinetic energy 87% Co and 13% Sb), 2.51 from that at 112 cm⁻¹ (90% Sb) and 1.72 from that at 252 cm⁻¹ (85% Co and 15% Sb). The lowest vibration that adds 0.1 or more is at 75 cm⁻¹ (98% Sb), and adds 0.14. The polar vibrations' mean frequency, weighted by what each adds and taken over inverse squares, is 163 cm⁻¹.", "Optical vibrations at Γ, without the longitudinal shift, run from 75 to 252 cm⁻¹, and number 45. The lowest one's kinetic energy is 98% Sb, and the highest one's 85% Co and 15% Sb. With the field that a long polar wave brings, the highest frequency in any direction is 263 cm⁻¹."], "on_the_method": {"caveats": ["This tool's values are printed only as calculated, and are too unsure to count as results.", "In revPBE, whose gaps are usually too narrow, the least direct gap is only 0.12 eV, so the index and the figures that follow from it may be too large."]}}, "run_times": {"this_calculation": ["Our DFT code, revPBE DFPT Γ-point phonons, permittivity and Born charges with their ground state (16 atoms, 5×5×5 k-mesh, 10×10×10 k-mesh for the field's response in a reduced basis): 7.3 min on 16 vCPUs (AMD EPYC).", "Our DFT code, revPBE DFPT permittivity and Born charges with their ground state (16 atoms, 8×8×8 k-mesh, 12×12×12 k-mesh for the field's response in a reduced basis): 4.0 min on 16 vCPUs (AMD EPYC).", "Together these used 3.0 vCPU-hours."]}}